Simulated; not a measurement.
{"series": "ScBr*, on the clean faces of conductors", "what_changes": "the face", "about": "These values are gathered from the members' own records, and the series may have further members that aren't given here. A pair of members is compared in the methods that have both. The methods disagree on it if two put it in opposite orders, each by more than any stated margin, and it's otherwise too close to tell if one is within that margin. Signs are counted likewise. A percentage is null where the mean size is within the margin. Agreement between methods doesn't show that they're right.", "quantities": [{"quantity": "the energy of Sc(solid) + HBr(g) → ScBr* + 0.5 H2(g), in eV", "methods_and_checks": ["Plane-wave PAW DFT. rev-vdW-DF2 made the structures and vibrations, from starts that learned potentials proposed, and r²SCAN+rVV10, optB88-vdW and RPBE are single points on those structures. optB88-vdW is close kin to rev-vdW-DF2, so their agreement shows little, and RPBE has no dispersion, so it binds large fragments too weakly. A star marks what is adsorbed. Each fragment is alone in its cell on a clean face, where a film that grows is crowded and rough. Energies are electronic, with no zero-point energy unless they say so. Against 9 binding energies of H, O and small molecules on Ru, Rh and Ir, derived from measurements, the mean absolute error was 0.33 eV (29% of the mean size) in rev-vdW-DF2, 0.49 (43%) in r²SCAN+rVV10, 0.33 (29%) in optB88-vdW and 0.29 (25%) in RPBE. In rev-vdW-DF2, all of them were too strong. RPBE's error is mostly that of NH₃ and two alkanes, which it binds too weakly or not at all. In rev-vdW-DF2, 7 differences between them of over 0.2 eV (0.61 on average) were 25% off, and 100% had the right sign. So rev-vdW-DF2 missed our pass mark (0.2 eV and 25%, with differences under 50% off and 85% right in sign). Trends between faces are barely tested. No measured case had a halogen, a precursor or a large ligand, or was on Mo or a compound. In all 26 whole reactions that were checked against tabulated enthalpies (of metal halides, carbonyls and RuO₄), all four methods put the way from the gaseous precursor to the film too far uphill, by a mean 1.6 to 1.9 eV a molecule (47% to 57% of the mean size). Their spread doesn't show this error, and how it's shared among the steps is unknown."], "members": [{"member": "Al₃Sc(111)", "rev-vdW-DF2": -2.36, "r²SCAN+rVV10": -2.56, "optB88-vdW": -2.43, "RPBE": -2.03}, {"member": "ScSi(010)", "rev-vdW-DF2": -1.78, "r²SCAN+rVV10": -2.03, "optB88-vdW": -1.92, "RPBE": -1.48}], "agreement": {"margin": 0.05, "all methods but RPBE": {"on_each_member's_sign": {"agree": 2, "disagree": 0}, "on_each_pair's_order": {"agree": 1, "disagree": 0}}, "all methods": {"on_each_member's_sign": {"agree": 2, "disagree": 0}, "on_each_pair's_order": {"agree": 1, "disagree": 0}}, "r²SCAN+rVV10 against rev-vdW-DF2": {"on_each_member's_sign": {"agree": 2, "disagree": 0}, "on_each_pair's_order": {"agree": 1, "disagree": 0}, "mean_difference": -0.225, "mean_absolute_difference_as_percent_of_the_mean_size": 10.9, "mean_absolute_difference_in_changes_between_members_as_percent_of_their_mean_size": 8.6}, "optB88-vdW against rev-vdW-DF2": {"on_each_member's_sign": {"agree": 2, "disagree": 0}, "on_each_pair's_order": {"agree": 1, "disagree": 0}, "mean_difference": -0.105, "mean_absolute_difference_as_percent_of_the_mean_size": 5.1, "mean_absolute_difference_in_changes_between_members_as_percent_of_their_mean_size": 12.1}, "RPBE against rev-vdW-DF2": {"on_each_member's_sign": {"agree": 2, "disagree": 0}, "on_each_pair's_order": {"agree": 1, "disagree": 0}, "mean_difference": 0.315, "mean_absolute_difference_as_percent_of_the_mean_size": 15.2, "mean_absolute_difference_in_changes_between_members_as_percent_of_their_mean_size": 5.2}}}]}